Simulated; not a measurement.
{"formula": "Tc2H", "space_group": "P-3m1", "property": "electric field gradients and quadrupole couplings", "method": {"name": "r²SCAN", "program": "dft", "known_error": "In our tests on 74 crystals, 83 quadrupole couplings of various elements lay typically 10% from the measured ones, and within 25% four times in five, though small ones can be far off."}, "notes": ["The gradients are for atoms at rest. Vzz is the tensor's principal value of largest size. A coupling is the size of eQVzz/h, for the isotope's tabulated quadrupole moment Q (Stone, IAEA, INDC(NDS)-0833, 2021).", "Our tests had no ²H."], "caution": "Some of these results are doubtful; see the notes after them.", "values": {"sites": {"Tc": {"Vzz_1e21_V_per_m2": -2.56, "asymmetry": 0.0, "isotope": "99Tc", "quadrupole_coupling_size_MHz": 8.0, "highest_NQR_line_MHz": 1.33}, "H": {"Vzz_1e21_V_per_m2": -0.06, "asymmetry": 0.0, "Vzz_axis": "along c", "isotope": "2H", "quadrupole_coupling_size_MHz": 0.0041, "highest_NQR_line_MHz": 0.0031}}}, "structure": {"cell": {"a": 2.803, "c": 4.441}, "sites": [["Tc", "2d", "1/3", "2/3", 0.2644], ["H", "1a", 0, 0, 0]], "relaxed_in": "r²SCAN", "starting_structure": "a calculated one, made by putting other elements into a structure from the Materials Project or the Crystallography Open Database and relaxing it with the learned potential PET-OMat"}, "ground_state": {"method": "r²SCAN", "program": "dft", "energy_above_hull_meV_per_atom": 0, "magnetic_order": "none"}, "notes_on_the_results": {"notes": ["At Tc, a coarser mesh of k-points may change the gradient by up to a quarter, or by 0.04 × 10²¹ V/m² where it is small."]}, "run_times": {"this_property": ["r²SCAN single point with electric field gradients (3 atoms, 39,675 k-points): 19 s on 16 vCPUs (Intel Xeon).", "r²SCAN single point with electric field gradients (3 atoms, 15,979 k-points): 13 s on 4 vCPUs (AMD EPYC).", "Together these used 5.9 vCPU-minutes."]}}